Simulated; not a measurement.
{"formula": "BaCaS2", "space_group": "P4/nmm", "property": "refractive index and optical absorption", "method": {"name": "r²SCAN+rVV10 by independent particles, moved to HSE06's gap, without excitons, local fields, phonons or spin–orbit coupling", "program": "dft", "known_error": "In our tests on 54 crystals with direct gaps over 1.2 eV, it missed the refractive index measured below the gap by 3% on average, while Abbe numbers were about a quarter too high, and absorption near the edge was often only half the measured."}, "notes": ["The onsets share the error of HSE06's gap. In our tests on 150 semiconductors to which it gave 1 to 4 eV, HSE06 missed the measured gap by 0.3 eV on average, and was up to about 1 eV too narrow in ionic ones.", "The remaining notes are on the crystal's structure and ground state.", "The gap in r²SCAN+rVV10 is typically 20 to 30% too narrow, by our tests."], "values": {"refractive_index_at_long_wavelengths": 2.13, "electronic_permittivity": 4.52, "refractive_index_at_589_nm": 2.22, "refractive_index_at_589_nm_by_polarisation": {"across c": 2.21, "along c": 2.23}, "birefringence_at_long_wavelengths": 0.009, "birefringence_at_589_nm": 0.013, "abbe_number": 16, "onset_of_direct_absorption_at_1_per_μm_eV": 3.21, "onset_above_band_gap_eV": 0.17, "onset_of_direct_absorption_at_10_per_μm_eV": 3.83, "direct_absorption_at_589_nm_per_μm": 0, "efficiency_of_an_ideal_solar_cell_0.5_μm_thick_by_direct_absorption_percent": 2.7}, "structure": {"origin_choice": 2, "cell": {"a": 4.329, "c": 12.019}, "sites": [["Ba", "2c", 0.25, 0.25, 0.1326], ["Ca", "2c", 0.25, 0.25, 0.6167], ["S", "2c", 0.25, 0.25, 0.3873], ["S", "2c", 0.25, 0.25, 0.8584]], "relaxed_in": "r²SCAN+rVV10", "starting_structure": "a calculated one from the Open Quantum Materials Database"}, "ground_state": {"method": "r²SCAN+rVV10", "program": "dft", "energy_above_hull_meV_per_atom": 90, "magnetic_order": "none"}, "notes_on_the_results": {"notes": ["Every transition is moved up by 0.59 eV, which makes the least direct gap 3.04 eV, as in HSE06. That is also its band gap.", "The transition across r²SCAN+rVV10's least direct gap, at Γ, is forbidden or nearly so: its Kane energy 2|p|²/m is under 0.01 eV. The first transition at that point whose mean Kane energy is 1 eV or more lies 0.16 eV higher.", "Some polarisation reaches 1 per μm at 3.19 eV, and at 3.32 eV all of them do, a spread of 0.12 eV. By axis, it is first reached at 3.19 eV across c and 3.32 eV along c.", "Up to 10 eV, the mean ε₂, smoothed by 0.1 eV, has a peak of 7.3 at 7.5 eV.", "Sunlight (AM1.5G) offers 1.7 mA/cm² above the band gap of 3.04 eV, of which a film 500 nm thick on a mirror, with no reflection at its front, absorbs 1.1. With only the radiative loss of a perfect absorber with that gap, a film's efficiency would be 2.7%."]}, "run_times": {"this_property": ["HSE06 single point with band energies (8 atoms, 50 k-points, bands at 2 k-points): 14 s on 16 vCPUs (Intel Xeon).", "r²SCAN+rVV10 single point with independent-particle optics (8 atoms, 100 k-points, 50-point k-mesh for the optics, 93 bands, k·p interpolation between the k-points): 46 s on 4 vCPUs (Intel Xeon).", "r²SCAN+rVV10 single point with independent-particle optics (8 atoms, 100 k-points, 1 k-point for the optics, 36 empty bands): 23 s on 4 vCPUs (Intel Xeon).", "Together these used 8.3 vCPU-minutes."]}}